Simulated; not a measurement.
{"formula": "Na5Y4Si4O16F", "space_group": "I-4", "property": "Seebeck coefficient against doping and temperature", "of": {"carriers": "electrons"}, "method": {"name": "Boltzmann equation at a constant relaxation time, on HSE06's bands with spin–orbit coupling, as our own script fitted them to its levels and r²SCAN's", "program": "The DFT code and BoltzTraP2 26.3.1", "known_error": "In our only tests with gaps over 1 eV in r²SCAN, on three oxides and TiCoSb, whose gaps reach 2.2 eV, it fell short of all 14 measured coefficients, typically by a third. Our checks add no k-points between the lines that a note describes, so a value can occasionally be off by several times what they show, above all where many bands cross near an edge, as in a supercell."}, "notes": ["Each mass is that of one parabolic band with as many electrons and the same conductivity or Seebeck coefficient.", "The values without an axis are for grains of all orientations side by side.", "While one sign of carrier conducts, the coefficient depends on how the relaxation time changes with energy, and not on its length. The second set of values has scattering in proportion to the density of states, which in doped crystals missed measurements by more, nearly always falling short, and sometimes had the wrong sign.", "The highest power factor is sought among the dopings of 10¹⁷ to 10²¹ per cm³ that give the coefficient the carriers' own sign, and leave the Fermi level within 0.5 eV of the gap.", "Doping only moves the Fermi level in the static crystal's bands, which is crude at 10²¹ per cm³. Phonon drag and polarons are left out, and whether the crystal can be so doped or so heated isn't calculated.", "The remaining notes are on the crystal's structure and ground state.", "The gap in r²SCAN is typically 20 to 30% too narrow, by our tests."], "caution": "Some of these results are doubtful; see the notes after them.", "values": {"net_doping_per_cm3": [1e+18, 1e+19, 1e+20, 1e+21], "seebeck_coefficient_microvolt_per_K": {"300 K": [-407, -216, -70, null], "600 K": [-498, -302, -127, null], "900 K": [-551, -354, -169, null]}, "seebeck_coefficient_with_scattering_by_density_of_states_microvolt_per_K": {"300 K": [-361, -174, -45, null], "600 K": [-449, -255, -88, null], "900 K": [-500, -304, -124, null]}, "seebeck_coefficient_by_axis_microvolt_per_K": {"a": {"300 K": [-407, -216, -70, null], "600 K": [-498, -302, -127, null], "900 K": [-551, -354, -169, null]}, "c": {"300 K": [-407, -216, -70, null], "600 K": [-498, -302, -127, null], "900 K": [-551, -354, -170, null]}}, "conductivity_over_relaxation_time_1e18_per_ohm_m_s": {"300 K": [0.054, 0.54, 5.1, null], "600 K": [0.052, 0.52, 5.0, null], "900 K": [0.05, 0.5, 4.8, null]}, "conductivity_over_relaxation_time_by_axis_1e18_per_ohm_m_s": {"a": {"300 K": [0.055, 0.55, 5.2, null], "600 K": [0.053, 0.53, 5.1, null], "900 K": [0.051, 0.51, 4.9, null]}, "c": {"300 K": [0.052, 0.51, 4.9, null], "600 K": [0.05, 0.5, 4.8, null], "900 K": [0.048, 0.48, 4.6, null]}}, "fermi_level_above_the_conduction_band_bottom_eV": {"300 K": [-0.06, 0.01, 0.14, null], "600 K": [-0.17, -0.04, 0.13, null], "900 K": [-0.3, -0.12, 0.1, null]}, "conductivity_mass_in_electron_masses": {"300 K": [0.52, 0.53, 0.55, null], "600 K": [0.54, 0.54, 0.56, null], "900 K": [0.56, 0.56, 0.58, null]}, "seebeck_mass_in_electron_masses": {"300 K": [0.51, 0.51, 0.52, null], "600 K": [0.52, 0.52, 0.52, null], "900 K": [0.52, 0.52, 0.53, null]}, "highest_power_factor_over_relaxation_time_1e10_W_per_m_K2_s": {"300 K": 3.0, "600 K": 8.1, "900 K": 14}, "doping_at_that_power_factor_per_cm3": {"300 K": 3e+19, "600 K": 9e+19, "900 K": 2e+20}, "seebeck_coefficient_at_that_power_factor_microvolt_per_K": {"300 K": -133, "600 K": -134, "900 K": -140}, "gap_of_these_bands_eV": 6.69}, "structure": {"cell": {"a": 11.556, "c": 5.401}, "sites": [["Na", "2a", 0, 0, 0], ["Na", "8g", 0.0891, 0.3946, 0.489], ["Y", "8g", 0.1154, 0.8177, 0.476], ["Si", "8g", 0.1037, 0.2471, 0.9887], ["O", "8g", 0.0338, 0.2076, 0.741], ["O", "8g", 0.0486, 0.1853, 0.2316], ["O", "8g", 0.1093, 0.3873, 0.0183], ["O", "8g", 0.2036, 0.7638, 0.0667], ["F", "2b", 0, 0, 0.5]], "relaxed_in": "r²SCAN", "starting_structure": "a calculated one from the Materials Project"}, "ground_state": {"method": "r²SCAN", "program": "dft", "energy_above_hull_meV_per_atom": 3, "magnetic_order": "none"}, "notes_on_the_results": {"notes": ["The bands are r²SCAN's, corrected by a fit to HSE06's own levels at 36 k-points. Near the edges the fit misses a point that is left out of it by about 1 meV, on average.", "The bands have a gap of 6.69 eV, against a gap of 5.69 eV in r²SCAN with spin–orbit coupling.", "Within 0.3 eV of their bottom, the conduction bands have minima at Γ (one valley).", "The sums count the calculated bands' states within 1.2 eV of the band edges, with BoltzTraP2's limit on the Fermi function's argument (fd._FD_XMAX) set to 60. For the second set, our script finds the mean squared velocity at each energy in bins of 0.005 meV, on up to eight randomly shifted k-meshes.", "BoltzTraP2 interpolated the bands from 338 k-points that symmetry leaves distinct, and misses further points near the edges by about 1 meV. The crystal's lattice planes lie up to 8.2 Å apart, so each k-point near a band edge was put on a line of 16 across the zone, at right angles to those planes. As a check, the sums were repeated with lines of half as many, with other random shifts. That changes the given tables of Seebeck coefficients and conductivities by 1% or less, with a coefficient's size taken as at least 86 μV/K and at most 500.", "A null Seebeck coefficient at one doping is where the Fermi level would lie over 0.5 eV beyond the gap, which wasn't calculated."]}, "run_times": {"this_property": ["r²SCAN+SOC single point with band energies, 5 runs (30 atoms, 24 k-points): from 18 s (bands at 3 k-points) to 2.1 min (bands at 57 k-points) on 16 vCPUs (Intel Xeon), summing to 4.7 min.", "Gaussian-process model of a hybrid's correction to the bands, 3 runs: 2 s each on 4 vCPUs (AMD EPYC), summing to 6 s.", "HSE06+SOC single point with band energies, 5 runs (30 atoms, 3×3×3 k-mesh, bands at 6 k-points, light settings): 3.0 to 7.5 min each on 16 vCPUs, summing to 30 min.", "r²SCAN+SOC single point with band energies, 4 runs (30 atoms, 24 k-points): from 3.0 min (bands at 71 k-points) to 11 min (bands at 72 k-points) on 16 vCPUs (Intel Xeon), summing to 21 min.", "BoltzTraP2, band interpolation and Boltzmann transport, 2 runs (30 atoms, 36 bands): 56 s (144 irreducible k-points) and 61 s (338 irreducible k-points) on 4 vCPUs (AMD EPYC).", "BoltzTraP2, band interpolation and search for valleys (30 atoms, 36 bands, 59 irreducible k-points): 4 s on 4 vCPUs (AMD EPYC).", "Together these used 15 vCPU-hours."]}}